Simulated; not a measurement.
{"formula": "BaMg2Hf2O7", "space_group": "I4/mmm", "property": "Seebeck coefficient against doping and temperature", "of": {"carriers": "holes"}, "method": {"name": "Boltzmann equation at a constant relaxation time, on r²SCAN's bands with spin–orbit coupling", "program": "The DFT code and BoltzTraP2 26.3.1", "known_error": "In our only tests with gaps over 1 eV in r²SCAN, on three oxides and TiCoSb, whose gaps reach 2.2 eV, it fell short of all 14 measured coefficients, typically by a third. Our checks add no k-points between the lines that a note describes, so a value can occasionally be off by several times what they show, above all where many bands cross near an edge, as in a supercell."}, "notes": ["Each mass is that of one parabolic band with as many holes and the same conductivity or Seebeck coefficient.", "While one sign of carrier conducts, the coefficient depends on how the relaxation time changes with energy, and not on its length. The second set of values has scattering in proportion to the density of states, which in doped crystals missed measurements by more, nearly always falling short, and sometimes had the wrong sign.", "Doping only moves the Fermi level in the static crystal's bands, which is crude at 10²¹ per cm³. Phonon drag and polarons are left out, and whether the crystal can be so doped or so heated isn't calculated.", "The remaining notes are on the crystal's structure and ground state.", "The gap in r²SCAN is typically 20 to 30% too narrow, by our tests."], "caution": "Some of these results are doubtful; see the notes after them.", "values": {"net_doping_per_cm3": [1e+18, 1e+19, 1e+20, 1e+21], "seebeck_coefficient_microvolt_per_K": {"300 K": [655, 457, 261, 82], "600 K": [724, 525, 328, 135], "900 K": [763, 564, 366, 172]}, "seebeck_coefficient_with_scattering_by_density_of_states_microvolt_per_K": {"300 K": [629, 431, 239, 78], "600 K": [710, 512, 315, 126], "900 K": [747, 548, 350, 154]}, "seebeck_coefficient_by_axis_microvolt_per_K": {"a": {"300 K": [655, 457, 261, 82], "600 K": [724, 525, 327, 135], "900 K": [763, 564, 366, 171]}, "c": {"300 K": [null, null, null, null], "600 K": [null, null, null, 280], "900 K": [1011, 813, 615, 416]}}, "conductivity_over_relaxation_time_1e18_per_ohm_m_s": {"300 K": [0.015, 0.15, 1.5, 14], "600 K": [0.014, 0.14, 1.4, 14], "900 K": [0.014, 0.14, 1.4, 14]}, "conductivity_over_relaxation_time_by_axis_1e18_per_ohm_m_s": {"a": {"300 K": [0.023, 0.23, 2.3, 21], "600 K": [0.022, 0.22, 2.1, 21], "900 K": [0.021, 0.21, 2.1, 20]}, "c": {"300 K": [null, null, null, null], "600 K": [null, null, null, 0.019], "900 K": [2.9e-05, 0.00029, 0.003, 0.042]}}, "fermi_level_below_the_valence_band_top_eV": {"300 K": [-0.14, -0.08, -0.02, 0.09], "600 K": [-0.32, -0.2, -0.08, 0.08], "900 K": [-0.52, -0.34, -0.16, 0.05]}, "conductivity_mass_in_electron_masses": {"300 K": [1.9, 1.9, 1.9, 2.0], "600 K": [2.0, 2.0, 2.0, 2.0], "900 K": [2.0, 2.0, 2.0, 2.1]}, "seebeck_mass_in_electron_masses": {"300 K": [3.5, 3.5, 3.5, 2.9], "600 K": [3.0, 3.0, 2.9, 2.6], "900 K": [2.7, 2.7, 2.7, 2.5]}, "highest_power_factor_over_relaxation_time_1e10_W_per_m_K2_s": {"300 K": 13, "600 K": 26, "900 K": 40}, "doping_at_that_power_factor_per_cm3": {"300 K": 3e+20, "600 K": 7e+20, "900 K": 1e+21}, "seebeck_coefficient_at_that_power_factor_microvolt_per_K": {"300 K": 161, "600 K": 166, "900 K": 172}, "gap_of_these_bands_eV": 4.16}, "structure": {"cell": {"a": 4.163, "c": 17.52}, "sites": [["Ba", "2a", 0, 0, 0], ["Mg", "4d", 0, 0.5, 0.25], ["Hf", "4e", 0, 0, 0.3823], ["O", "2b", 0, 0, 0.5], ["O", "4e", 0, 0, 0.2631], ["O", "8g", 0, 0.5, 0.1223]], "relaxed_in": "r²SCAN", "starting_structure": "a calculated one from the Alexandria database"}, "ground_state": {"method": "r²SCAN", "program": "dft", "energy_above_hull_meV_per_atom": 54, "magnetic_order": "none"}, "notes_on_the_results": {"notes": ["The bands have a gap of 4.16 eV, against a gap of 4.19 eV without spin–orbit coupling.", "Within 0.3 eV of their top, the valence bands have maxima at the zone-boundary point k = (0.5, 0.5, 0.5) (one valley) and at the zone-boundary point k = (0.5, 0.5, 0) (one valley, 0.02 eV lower). Here k is in the reciprocal axes of the conventional cell. Valleys with a barrier of under 15 meV between them count as one. Where two bands cross, the interpolation can make the crossing look like a valley.", "The sums count the calculated bands' states within 1.2 eV of the band edges, with BoltzTraP2's limit on the Fermi function's argument (fd._FD_XMAX) set to 60. For the second set, our script finds the mean squared velocity at each energy in bins of 0.005 meV, on up to eight randomly shifted k-meshes.", "BoltzTraP2 interpolated the bands from 310 k-points that symmetry leaves distinct, and misses further points near the edges by about 1 meV. The crystal's lattice planes lie up to 8.8 Å apart, so each k-point near a band edge was put on a line of 12 across the zone, at right angles to those planes. As a check, the sums were repeated with lines of half as many, and with a Fourier series that is smoother from one line to the next, each time with other random shifts. That changes the given tables of Seebeck coefficients and conductivities by 4% or less, with a coefficient's size taken as at least 86 μV/K and at most 500. Any that it changes by over 5%, or doesn't give, is null, as is an axis's coefficient wherever its conductivity is. So is any mass or power factor that rests on one, or itself changes by over 10%, or whose best doping isn't settled.", "The values without an axis are for grains of all orientations side by side. It can conduct under 5% as well along c as it does at best, so the coefficient there is of little use.", "The highest power factor is sought among the dopings of 10¹⁷ to 10²¹ per cm³ that give the coefficient the carriers' own sign, and leave the Fermi level within 0.5 eV of the gap. At 900 K it is still rising at one of those limits."]}, "run_times": {"this_property": ["r²SCAN+SOC single point with band energies, 3 runs (12 atoms, 64 k-points): from 14 s (bands at 30 k-points) to 24 s (bands at 48 k-points) on 16 vCPUs (Intel Xeon), summing to 61 s.", "r²SCAN+SOC single point with band energies (12 atoms, 64 k-points, bands at 160 k-points): 3.2 min on 4 vCPUs (Intel Xeon).", "BoltzTraP2, band interpolation and Boltzmann transport, 3 runs (12 atoms, 10 bands): from 17 s (310 irreducible k-points) to 18 s (190 irreducible k-points) on 4 vCPUs (AMD EPYC), summing to 53 s.", "BoltzTraP2, band interpolation and search for valleys (12 atoms, 10 bands, 156 irreducible k-points): 4 s on 4 vCPUs (AMD EPYC).", "Together these used 33 vCPU-minutes."]}}